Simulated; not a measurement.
{"material": "amorphous SiO₂/largely crystalline HfO₂ with an oxide layer of 50% Li and 50% U", "family": "dipole layers between amorphous silica and largely crystalline hafnia", "design": {"dopant": "Li", "codopant": "U", "share": 50}, "added_cations_1e14_per_cm2": {"Li": 3.63, "U": 3.63}, "method": "Learned potentials made this structure. NEP89 quenched the two films, and PET-MAD relaxed them, and then, with every mass set to 25 u, melted the middle of the stack at 5000 K, held it at 3200 K for 4.5 ps, cooled it to 1400 K in 9 ps and then to 100 K, and relaxed it. r²SCAN at 500 eV (PAW, Γ point, dipole correction) then relaxed it for up to 12 steps, towards 0.12 eV/Å. Atoms tagged 0 stayed where the potentials put them, and those tagged 2 moved as one body. The undoped stacks' and crystalline oxides' values were calculated beforehand in the DFT code, with the same PAW files. A threshold shift is the vacuum step of a blank, which is the same stack with a layer of HfO₂, less this stack's.", "check_against_measurements": "This method missed its check: for six elements, differences between mean shifts were 0.32 V off, where 0.25 was allowed and predicting no change gives 0.44. That supports a large change's direction, and not its size. The other quantities are unchecked. No measured shift was compared for Li. No measured shift was compared for U.", "limits": "There is no silicon channel, gate metal or fixed charge, and the layer was put at the interface by hand. The potentials have no explicit long-range electrostatics. PET-MAD's energies favour large dipoles more than r²SCAN's do, so it probably exaggerates differences between layers. The slab's free faces can set its gap. The melt's height is fixed by an assumed volume for each oxide, which the added thickness mostly repeats.", "note": "This is one small glass. Its step scatters from glass to glass by 0.6 to 1.2 V, depending on the layer, so only the mean of many is a prediction. A state's shares are as the DFT code divides it among the atoms, and another division would give other shares.", "zero_of_the_shifts": "The blank only adds HfO₂ to HfO₂, which should shift nothing, yet its vacuum step lies 0.26 ± 0.05 V from that of the stack with no layer, for an unknown cause. So the zero of these shifts is unsure by about that much, and those from the blank were mostly more negative than the measured ones.", "threshold_shift_of_all_cells_V": {"mean": -0.603, "standard_error": 0.077, "cells": 122, "mean_from_the_stack_with_no_layer": -0.338}, "r2SCAN": {"vacuum_step_hafnia_less_silica_eV": -0.634, "slab_gap_eV": 1.61, "highest_filled_state_shares": {"Si": 0.0, "O": 0.9, "Hf": 0.03, "U": 0.06, "Li": 0.0}, "lowest_empty_state_shares": {"Si": 0.0, "O": 0.09, "Hf": 0.0, "U": 0.91, "Li": 0.0}, "threshold_shift_V": 0.013, "largest_force_left_eV_per_angstrom": 0.09, "dopants": {"Li": {"effective_coordination_number": 3.53, "oxygen_bond_angstrom": 1.984, "share_of_its_oxygens_on_Si": 0.47, "share_of_its_oxygens_on_Hf": 0.47}, "U": {"effective_coordination_number": 4.29, "oxygen_bond_angstrom": 1.988, "share_of_its_oxygens_on_Si": 0.32, "share_of_its_oxygens_on_Hf": 0.42}}, "Si_O_Si_bridges": 41, "oxygens_on_one_Si": 14, "O_O_bonds": 0}, "structure_from_the_learned_potentials": {"cell_angstrom": [10.5, 10.5, 29.0], "elements": "Si O O Si Si O O O O Si O O O Si O Si O Si O O O O Si O Si Si Si Si O O Si O O O Si Si Si Si O O O O Si O O O Si O O O O O O O O Si O O O O O O O O O Si O Si O Si O Si O O O Hf O O Hf O Hf Hf Hf O O Hf Hf O Hf O O O Hf O Hf O O O O O Hf Hf O O Hf O Hf O O O O O O Hf Hf O O Hf O O O O O Hf O Hf O O O Hf O Hf O O O Hf Hf O O Hf O O O O O U U O Li O O O O Li U Li O O O O Li O U O O O", "tags": "0111101011101010110111000111001100110100100001010011111111011110001000012122112121212112222112111121222122111121111221221211222222122112121121211111111111111111111111", "positions_angstrom": [[6.169, 8.598, 8.443], [0.463, 10.296, 11.844], [9.943, 3.164, 9.591], [9.614, 10.072, 10.994], [8.162, 9.592, 15.079], [3.147, 6.063, 6.684], [3.795, 5.827, 10.369], [7.966, 6.501, 5.941], [5.342, 7.996, 9.702], [1.964, 7.437, 13.137], [10.283, 2.341, 14.763], [3.481, 0.656, 8.104], [9.798, 9.543, 15.179], [1.668, 5.991, 7.374], [9.092, 4.583, 14.137], [1.436, 3.488, 6.075], [2.518, 8.994, 13.126], [1.85, 10.441, 12.667], [7.749, 8.847, 8.634], [7.69, 0.589, 14.551], [5.07, 1.05, 10.154], [1.836, 7.093, 11.549], [9.06, 3.06, 6.421], [9.16, 4.525, 7.065], [2.323, 1.757, 8.291], [10.368, 4.058, 10.845], [7.755, 5.763, 11.072], [2.187, 6.076, 10.355], [2.502, 4.258, 5.062], [5.231, 5.897, 5.284], [8.794, 7.869, 9.385], [9.195, 5.156, 10.784], [0.892, 1.212, 8.813], [1.892, 6.64, 8.854], [5.159, 6.672, 10.623], [10.376, 3.646, 13.83], [6.396, 6.218, 6.428], [2.468, 5.138, 14.866], [6.425, 4.864, 7.365], [9.197, 1.808, 7.454], [5.71, 6.408, 17.349], [5.918, 7.503, 7.284], [6.14, 3.351, 6.788], [2.119, 2.193, 6.739], [5.834, 2.175, 7.858], [2.982, 2.55, 9.631], [3.899, 4.96, 5.711], [7.499, 9.439, 16.587], [10.445, 3.09, 5.48], [4.702, 3.563, 6.039], [8.299, 10.111, 11.933], [2.848, 0.769, 11.681], [1.313, 4.739, 10.602], [10.358, 3.242, 12.235], [6.324, 5.506, 10.252], [3.778, 1.835, 10.908], [6.782, 3.128, 14.115], [9.142, 0.689, 9.897], [7.493, 2.953, 5.906], [7.479, 2.414, 11.501], [8.001, 7.308, 10.705], [9.951, 8.756, 10.062], [1.638, 0.691, 14.075], [9.209, 6.753, 8.272], [0.376, 6.528, 6.454], [5.028, 0.92, 8.522], [9.438, 0.939, 16.892], [9.854, 1.72, 8.936], [5.696, 10.062, 8.022], [9.309, 6.097, 6.824], [1.32, 4.409, 7.435], [7.485, 4.599, 14.005], [7.334, 10.214, 22.12], [4.96, 8.385, 15.394], [2.081, 2.478, 23.886], [5.585, 3.85, 22.411], [7.096, 8.522, 18.917], [5.04, 1.475, 15.351], [3.836, 6.433, 23.514], [1.86, 8.909, 20.085], [2.084, 3.848, 22.413], [5.922, 7.39, 14.019], [9.084, 9.1, 22.413], [2.657, 0.379, 16.413], [5.587, 5.288, 23.937], [5.582, 4.841, 18.544], [0.268, 7.533, 19.685], [7.333, 7.688, 21.929], [0.336, 6.435, 23.514], [0.332, 7.687, 21.929], [9.084, 7.73, 23.886], [4.213, 8.952, 18.265], [8.583, 10.018, 18.572], [5.586, 0.038, 23.936], [1.516, 4.859, 18.334], [7.243, 1.314, 17.97], [3.654, 4.026, 14.951], [7.548, 4.661, 19.003], [2.081, 7.728, 23.888], [10.038, 8.75, 17.996], [2.084, 9.099, 22.415], [7.336, 6.435, 23.513], [3.829, 7.687, 21.93], [6.598, 5.698, 14.782], [0.334, 1.186, 23.511], [0.334, 10.213, 22.123], [0.602, 1.835, 19.873], [1.697, 8.505, 16.346], [1.84, 2.782, 16.704], [1.95, 6.197, 19.684], [0.33, 2.436, 21.927], [10.458, 3.428, 18.726], [8.29, 3.349, 16.546], [7.031, 1.95, 16.029], [7.496, 6.861, 20.022], [9.084, 0.038, 23.937], [3.828, 2.436, 21.927], [5.752, 8.327, 17.29], [0.336, 4.964, 22.124], [2.085, 0.037, 23.937], [1.969, 3.522, 20.236], [5.582, 2.48, 23.882], [0.949, 0.636, 18.238], [2.679, 10.149, 18.694], [2.087, 5.287, 23.938], [3.835, 1.186, 23.512], [9.082, 2.48, 23.882], [3.835, 4.963, 22.123], [5.582, 7.729, 23.885], [9.085, 3.85, 22.411], [5.578, 6.261, 20.009], [7.335, 1.186, 23.51], [3.834, 10.212, 22.123], [9.18, 1.273, 19.659], [0.147, 6.281, 17.981], [5.584, 9.1, 22.412], [3.731, 2.589, 19.873], [7.33, 2.439, 21.926], [5.403, 3.558, 20.261], [8.468, 2.972, 18.431], [9.086, 5.288, 23.937], [9.16, 8.983, 20.324], [7.335, 4.965, 22.121], [3.578, 4.051, 18.291], [0.612, 7.3, 13.962], [6.728, 1.025, 12.389], [0.136, 7.518, 16.117], [5.578, 10.258, 12.881], [3.665, 6.832, 20.255], [7.547, 8.453, 14.11], [2.436, 0.971, 20.25], [5.273, 7.139, 12.149], [4.63, 2.729, 11.941], [4.834, 3.305, 13.723], [3.782, 2.443, 16.515], [3.269, 9.312, 15.338], [9.312, 6.253, 20.276], [3.025, 6.415, 13.929], [1.239, 4.476, 14.034], [9.027, 6.8, 15.886], [5.942, 3.789, 11.105], [1.952, 5.59, 16.332], [0.634, 0.844, 15.978], [4.066, 1.316, 18.354], [5.654, 3.296, 16.998], [7.249, 5.162, 12.464]]}, "structure_after_r2SCAN": {"cell_angstrom": [10.5, 10.5, 29.0], "elements": "Si O O Si Si O O O O Si O O O Si O Si O Si O O O O Si O Si Si Si Si O O Si O O O Si Si Si Si O O O O Si O O O Si O O O O O O O O Si O O O O O O O O O Si O Si O Si O Si O O O Hf O O Hf O Hf Hf Hf O O Hf Hf O Hf O O O Hf O Hf O O O O O Hf Hf O O Hf O Hf O O O O O O Hf Hf O O Hf O O O O O Hf O Hf O O O Hf O Hf O O O Hf Hf O O Hf O O O O O U U O Li O O O O Li U Li O O O O Li O U O O O", "tags": "0111101011101010110111000111001100110100100001010011111111011110001000012122112121212112222112111121222122111121111221221211222222122112121121211111111111111111111111", "positions_angstrom": [[6.169, 8.598, 8.443], [0.265, 10.481, 11.871], [9.96, 3.156, 9.592], [9.477, 10.11, 10.976], [7.89, 9.885, 14.983], [3.147, 6.063, 6.684], [3.733, 5.876, 10.439], [7.966, 6.501, 5.941], [5.296, 8.039, 9.687], [1.773, 7.643, 13.043], [10.201, 2.57, 14.727], [3.481, 0.656, 8.104], [9.514, 9.818, 15.096], [1.668, 5.991, 7.374], [8.963, 4.82, 14.146], [1.436, 3.488, 6.075], [2.368, 9.175, 12.988], [1.68, 10.623, 12.634], [7.749, 8.847, 8.634], [7.505, 0.862, 14.345], [4.991, 1.072, 10.163], [1.719, 7.205, 11.478], [9.06, 3.06, 6.421], [9.16, 4.525, 7.065], [2.323, 1.757, 8.291], [10.29, 4.125, 10.809], [7.69, 5.806, 11.009], [2.131, 6.123, 10.372], [2.502, 4.258, 5.062], [5.231, 5.897, 5.284], [8.792, 7.876, 9.388], [9.104, 5.191, 10.626], [0.892, 1.212, 8.813], [1.892, 6.64, 8.854], [5.1, 6.73, 10.628], [10.235, 3.888, 13.8], [6.396, 6.218, 6.428], [2.287, 5.426, 14.805], [6.425, 4.864, 7.365], [9.197, 1.808, 7.454], [5.448, 6.875, 17.106], [5.918, 7.503, 7.284], [6.14, 3.351, 6.788], [2.119, 2.193, 6.739], [5.834, 2.175, 7.858], [2.971, 2.628, 9.568], [3.899, 4.96, 5.711], [7.145, 10.0, 16.462], [10.445, 3.09, 5.48], [4.702, 3.563, 6.039], [8.1, 10.112, 11.823], [2.671, 0.954, 11.639], [1.251, 4.792, 10.621], [10.199, 3.4, 12.241], [6.25, 5.58, 10.207], [3.701, 1.929, 10.878], [6.63, 3.353, 14.124], [9.069, 0.699, 9.84], [7.493, 2.953, 5.906], [7.397, 2.406, 11.464], [7.968, 7.351, 10.702], [9.919, 8.791, 10.087], [1.526, 0.792, 14.096], [9.209, 6.753, 8.272], [0.376, 6.528, 6.454], [5.028, 0.92, 8.522], [9.135, 1.286, 16.699], [9.854, 1.72, 8.936], [5.696, 10.062, 8.022], [9.309, 6.097, 6.824], [1.32, 4.409, 7.435], [7.35, 4.8, 13.977], [7.069, 10.864, 21.983], [4.674, 8.81, 15.345], [1.816, 3.128, 23.749], [5.32, 4.5, 22.274], [6.903, 8.95, 18.776], [4.863, 1.759, 15.297], [3.571, 7.083, 23.376], [1.591, 9.486, 19.998], [1.819, 4.498, 22.276], [5.618, 7.64, 14.049], [8.819, 9.75, 22.276], [2.518, 0.668, 16.487], [5.322, 5.938, 23.8], [5.322, 5.36, 18.375], [0.01, 8.106, 19.563], [7.068, 8.338, 21.792], [0.071, 7.085, 23.376], [0.066, 8.337, 21.792], [8.819, 8.379, 23.749], [3.971, 9.342, 18.37], [8.347, 10.507, 18.471], [5.321, 0.688, 23.799], [1.28, 5.389, 18.289], [7.011, 1.74, 17.959], [3.51, 4.348, 14.877], [7.282, 5.213, 18.851], [1.816, 8.378, 23.751], [9.806, 9.24, 17.855], [1.818, 9.749, 22.278], [7.071, 7.084, 23.376], [3.564, 8.337, 21.793], [6.447, 5.955, 14.635], [0.069, 1.835, 23.374], [0.069, 10.862, 21.986], [0.323, 2.392, 19.79], [1.44, 8.884, 16.136], [1.663, 3.036, 16.505], [1.732, 6.797, 19.549], [0.065, 3.086, 21.79], [10.189, 3.94, 18.597], [8.053, 3.67, 16.447], [6.889, 2.155, 15.949], [7.208, 7.324, 19.946], [8.819, 0.688, 23.8], [3.563, 3.086, 21.79], [5.45, 8.799, 17.227], [0.071, 5.614, 21.987], [1.82, 0.687, 23.8], [1.715, 4.121, 20.089], [5.317, 3.129, 23.745], [0.663, 1.093, 18.155], [2.498, 10.677, 18.636], [1.822, 5.936, 23.801], [3.57, 1.835, 23.374], [8.816, 3.129, 23.745], [3.57, 5.613, 21.986], [5.317, 8.379, 23.748], [8.82, 4.5, 22.274], [5.264, 6.799, 19.791], [7.07, 1.836, 23.372], [3.569, 10.862, 21.986], [8.939, 1.817, 19.548], [-0.106, 6.76, 17.895], [5.319, 9.75, 22.275], [3.481, 3.145, 19.769], [7.065, 3.089, 21.789], [5.146, 4.14, 20.122], [8.178, 3.469, 18.347], [8.82, 5.938, 23.8], [8.951, 9.612, 20.201], [7.07, 5.615, 21.984], [3.332, 4.492, 18.114], [0.387, 7.538, 13.808], [6.54, 1.051, 12.277], [-0.121, 7.867, 15.984], [5.362, 10.32, 12.798], [3.424, 7.623, 20.005], [7.24, 8.701, 14.113], [2.149, 1.56, 20.146], [5.235, 7.223, 12.142], [4.575, 2.79, 11.918], [4.716, 3.425, 13.734], [3.619, 2.811, 16.457], [3.002, 9.734, 15.164], [9.058, 6.831, 20.185], [2.86, 6.699, 13.888], [1.098, 4.726, 13.951], [8.746, 7.177, 15.827], [5.963, 3.912, 11.287], [1.718, 5.913, 16.24], [0.449, 1.093, 15.985], [3.911, 1.766, 18.361], [5.449, 3.628, 16.937], [7.195, 5.128, 12.364]]}, "run_times": ["melt and quench of 2 cells with the learned potential PET-MAD, 64 runs (166 atoms): 2,204 to 5,526 s each on 4 vCPUs (AMD EPYC, Intel Xeon).", "r²SCAN relaxation, 127 runs (166 atoms): 460 to 5,782 s each on 16 vCPUs (AMD EPYC, Intel Xeon).", "HSE06 single point, 4 runs (166 atoms): 668 to 1,312 s each on 16 vCPUs (AMD EPYC, Intel Xeon)."]}